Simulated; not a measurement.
{"formula": "HfB2", "space_group": "P6/mmm", "property": "relaxed structure and ground state", "method": {"name": "r²SCAN0", "program": "dft", "in_general": "The crystal is relaxed with density functional theory in a plane-wave PAW code, using r²SCAN0, a hybrid of r²SCAN with a quarter of exact exchange, with spin. DFT starts from a learned potential's guess (PET-MAD or PET-OMat) where that lies near the starting structure, and from the starting structure too where the guess goes far. A few collinear magnetic orders are tried wherever a moment survives, and the relaxation keeps the starting symmetry unless such an order lowers it. All this is at 0 K, for perfectly ordered crystals, without zero-point energy, spin–orbit coupling, a Hubbard U or long-range dispersion forces. Here r²SCAN relaxes each crystal first and searches its magnetic orders. r²SCAN0 then relaxes it again on a coarser k-mesh, and its energy is corrected to the usual mesh by the change that r²SCAN shows between the two. In HSE06, where we tested it, that leaves an error of about 2 meV per atom in an insulator, and up to 20 in a metal. Where both functionals give a crystal no moments and a gap of over 0.15 eV, and r²SCAN shows that the coarser mesh displaces its structure, that is corrected in the same way."}, "notes": ["r²SCAN0 began from r²SCAN's result, and ran on a coarser k-mesh. Its energy is corrected to the usual mesh by the change that r²SCAN shows between the two, which in a metal leaves it uncertain by 5 to 20 meV per atom."], "structure": {"cell": {"a": 3.131, "c": 3.474}, "sites": [["Hf", "1a", 0, 0, 0], ["B", "2d", "1/3", "2/3", 0.5]], "relaxed_in": "r²SCAN0", "starting_structure": "a measured one from the Crystallography Open Database", "before_relaxation": {"space_group": "P6/mmm", "cell": {"a": 3.14, "c": 3.48}, "sites": [["Hf", "1a", 0, 0, 0], ["B", "2d", "1/3", "2/3", 0.5]]}}, "values": {"volume_Å3_per_atom": 9.83, "density_g_per_cm3": 11.27, "formation_energy_eV_per_atom": -1.124, "band_gap_eV": 0.0, "magnetic_order": "none"}, "measured": ["Measured at an unlisted temperature: a = 3.140 Å and c = 3.480 Å (Holleck, Journal of Nuclear Materials, 1967; COD 1510711). The relaxed volume is 0.7% smaller."], "notes_on_the_results": {"notes": ["Relaxed HfB₂: space group P6/mmm, 3 atoms in the primitive cell, 9.83 Å³ per atom, 11.27 g/cm³", "Neighbours: Hf has 12 B at 2.51 Å and 8 Hf (6 at 3.13 and 2 at 3.47 Å). B has 3 B at 1.81 Å and 6 Hf at 2.51 Å.", "Formation energy: −1.124 eV per atom, from hcp Hf (space group P6_3/mmc) and α-rhombohedral B (space group R-3m).", "Magnetism: no moments. No lower state with moments came from a search in r²SCAN.", "r²SCAN had relaxed the crystal to 9.88 Å³ per atom.", "Band gap (r²SCAN0): none, so it is a metal."]}, "run_times": {"this_calculation": ["r²SCAN single point, 6 runs (3 atoms): from 1 s (1,210 k-points, light settings) to 5 s (1,210 k-points, spin-polarised, light settings) on 4 vCPUs, summing to 18 s.", "r²SCAN relaxation, 2 runs (3 atoms, 5 steps): 7 s (1,584 k-points) and 21 s (8,379 k-points) on 4 vCPUs (AMD EPYC).", "r²SCAN0 relaxation (3 atoms, 900 k-points, 5 steps): 4.3 min on 16 vCPUs (Intel Xeon).", "Together these used 72 vCPU-minutes."]}}